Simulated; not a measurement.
{"material": "amorphous Y₃₉Hf₃₈La₂₃ oxynitride with 45% N", "nominal_atomic_percent": {"Hf": 15.97, "La": 9.67, "N": 26.09, "O": 31.89, "Y": 16.39}, "how_its_cells_were_made": "The learned potential PET-MAD-S 1.6 cooled 6 melts of about 100 atoms (starting temperature 4400 to 4500 K) at 98 to 290 K/ps, with its pressure corrected to DFT's, to 45% of their starting temperature, and then to 300 K in a few ps. VASP, in r²SCAN+rVV10 without spin, then relaxed each glass's atoms and volume at 0 K. Springs kept the hot anions from pairing. So fast a quench leaves more disorder than a real glass has, and the composition may really crystallise or unmix.", "cell": "Number 6 of 6. One cell's values scatter about the glass's.", "atoms_in_the_cell": {"Hf": 16, "La": 9, "N": 26, "O": 32, "Y": 17}, "structure": {"method": "A learned potential's quench, last relaxed in r²SCAN+rVV10 by our DFT code.", "cubic_cell_side_angstrom": 11.647, "positions_angstrom": {"Hf": [[7.29, 9.28, 10.88], [11.29, 1.28, 6.44], [9.41, 5.18, 3.94], [10.81, 3.59, 1.19], [1.68, 4.02, 10.91], [0.7, 9.86, 7.37], [6.88, 0.61, 9.02], [1.73, 0.78, 0.59], [6.92, 10.14, 2.38], [7.52, 7.0, 2.2], [3.11, 0.67, 9.07], [0.36, 11.5, 3.76], [6.41, 7.95, 5.38], [5.93, 5.69, 8.05], [3.25, 3.23, 1.81], [0.63, 7.2, 5.32]], "La": [[10.75, 9.73, 0.98], [8.35, 5.14, 10.88], [2.52, 8.99, 10.14], [9.15, 6.89, 7.14], [7.27, 11.28, 5.83], [3.43, 10.99, 6.0], [4.86, 6.66, 11.55], [11.59, 6.83, 10.08], [4.16, 5.72, 3.72]], "N": [[3.42, 1.5, 7.27], [0.51, 8.07, 3.45], [5.04, 0.98, 9.9], [7.27, 0.13, 3.42], [6.81, 1.6, 7.28], [0.16, 5.22, 0.09], [5.06, 6.51, 5.85], [4.88, 3.25, 3.14], [3.54, 4.32, 0.09], [10.65, 5.85, 5.47], [6.14, 5.16, 10.04], [1.01, 2.68, 0.88], [7.34, 10.26, 8.93], [1.19, 11.05, 1.98], [9.23, 2.44, 1.85], [11.47, 1.68, 4.19], [1.99, 5.65, 5.45], [5.11, 9.14, 10.73], [3.56, 1.26, 1.3], [8.37, 3.54, 4.49], [8.7, 5.41, 1.86], [2.81, 10.39, 8.19], [7.2, 10.89, 0.43], [11.38, 11.61, 8.04], [1.06, 8.29, 0.39], [1.79, 2.24, 9.73]], "O": [[4.33, 7.15, 8.87], [1.66, 5.24, 9.19], [5.05, 0.7, 5.14], [3.22, 7.07, 1.99], [4.37, 4.34, 7.64], [8.19, 9.11, 5.69], [6.83, 2.86, 0.25], [10.24, 10.76, 3.45], [5.93, 5.76, 2.03], [10.96, 8.63, 6.32], [9.38, 9.03, 10.82], [8.73, 1.03, 9.61], [1.06, 2.72, 6.3], [7.16, 7.44, 0.22], [4.9, 10.52, 2.22], [11.16, 4.73, 2.88], [5.44, 9.59, 6.18], [2.18, 4.5, 2.93], [8.14, 6.8, 4.33], [8.64, 8.83, 2.29], [6.86, 7.52, 7.6], [10.74, 0.02, 11.14], [2.67, 11.13, 10.92], [10.49, 2.69, 7.7], [6.18, 8.36, 3.41], [7.63, 4.9, 7.41], [0.2, 9.02, 9.1], [9.32, 0.96, 5.95], [9.56, 6.3, 9.3], [9.87, 3.18, 10.97], [1.95, 8.31, 6.54], [1.03, 11.1, 5.62]], "Y": [[5.41, 9.03, 8.38], [2.24, 3.49, 7.8], [2.28, 9.03, 2.15], [8.54, 3.01, 6.75], [5.07, 2.54, 6.33], [0.75, 3.96, 4.57], [11.01, 1.82, 9.63], [3.18, 6.56, 7.04], [9.78, 8.77, 4.26], [5.15, 3.23, 10.58], [4.82, 11.21, 0.07], [9.83, 10.57, 9.36], [7.09, 3.74, 2.33], [8.49, 1.35, 0.19], [1.03, 6.26, 1.9], [9.24, 1.45, 3.73], [5.14, 0.98, 3.07]]}}, "density": {"method": "The volume that VASP's r²SCAN+rVV10 gave after the learned potential's quench.", "known_error": "It was 4% from the measured density (root mean square) in 45 oxide glasses and dense films.", "g_per_cm3": 6.82}, "thermal_conductivity": {"method": "Calculated by the harmonic theory of Allen and Feldman, in r²SCAN+rVV10 without spin, by our plane-wave PAW DFT code. That relaxed the cell's atoms again at its volume, to 0.003 eV/Å, and found its force constants by perturbation theory, at 500 eV and Γ. They were interpolated to 4×4×4 wavevectors, with the long-ranged forces of the Born charges. A mode's diffusivity sums its couplings to the others by the heat flux, and we gave that sum's delta function a Gaussian's standard deviation of 0.96 meV, which is four spacings of the lower half of the modes. The modes have Bose–Einstein statistics, and the structure is frozen at every temperature. Anharmonicity, the long free paths of sound waves, any electrons' heat and a film's interfaces are left out.", "known_error": "It usually reads low, and it failed its check on films. For about 55 bulk oxide glasses at room temperature, it gave a median 0.8 of the measured value, and 0.65 to 1.1 for eight in ten. About a quarter of those were measured as diffusivities, which we multiplied by our own heat capacities. For 19 oxide and nitride films the median was 0.8 too, but that range was 0.5 to 1.6, and it predicted the changes between one laboratory's films no better than assuming none. In–Zn and In–Ga–Zn oxides read 0.45 to 0.75, and no oxide of Hf or Zr could be checked. Other temperatures are nearly unchecked, and the cold values can be much lower still, as Si₃N₄'s was at 100 K.", "cautions": ["Some of these results are doubtful; see the notes after them."], "at_300_k_w_per_m_k": 0.734, "along_x_y_and_z_at_300_k_w_per_m_k": [0.698, 0.735, 0.768], "by_temperature_w_per_m_k": {"100 K": 0.422, "150 K": 0.544, "200 K": 0.631, "250 K": 0.691, "300 K": 0.734, "400 K": 0.785, "500 K": 0.813, "600 K": 0.829}, "notes_on_the_results": {"cautions": ["In this cell, some interpolated modes away from Γ are imaginary, and are left out."]}}, "dielectric_response": {"method": "Perturbation theory in r²SCAN+rVV10 by our DFT code, on a shifted 2×2×2 mesh, with the ions' part from the harmonic modes at Γ. One soft mode can dominate that part in a cell.", "known_error": "These weren't themselves checked against measurements. In 356 oxide cells both constants were a median 2% above those of a method in VASP, whose static constant erred by about 25% against measured oxides. That one was 1.6 to 1.8 times too high for five of nine films with much La or Zr, and only 0.4 to 0.6 of the four highest measured constants, those of Nb₂O₅, SrTa₂O₆, LaLuO₃ and a bismuth borate.", "electronic_dielectric_constant": 5.24, "static_dielectric_constant": 20.7, "mean_born_charges_e": {"Hf": 4.22, "La": 4.11, "N": -3.15, "O": -2.64, "Y": 3.64}}, "notes_on_the_results": {"remarks": ["2 of the 6 melts showed Bragg peaks at first, and ended amorphous only when cooled again, faster."]}, "run_times": ["r²SCAN+rVV10 relaxation, perturbation theory with a field and Allen–Feldman sums in our DFT code (100 atoms): 833 s on 16 vCPUs (AMD EPYC)."]}